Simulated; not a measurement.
{"formula": "Ge", "space_group": "Fd-3m", "property": "relaxed structure and ground state", "method": {"name": "PBE", "program": "dft", "in_general": "The crystal is relaxed with density functional theory in a plane-wave PAW code, using PBE, a GGA functional, with spin. DFT starts from a learned potential's guess (PET-MAD or PET-OMat) where that lies near the starting structure, and from the starting structure too where the guess goes far. A few collinear magnetic orders are tried wherever a moment survives, and the relaxation keeps the starting symmetry unless such an order lowers it. All this is at 0 K, for perfectly ordered crystals, without zero-point energy, spin–orbit coupling, a Hubbard U or long-range dispersion forces."}, "values": {"volume_Å3_per_atom": 23.9, "density_g_per_cm3": 5.05, "formation_energy_eV_per_atom": 0.0, "band_gap_eV": 0.0, "magnetic_order": "none"}, "structure": {"origin_choice": 2, "cell": {"a": 5.761}, "sites": [["Ge", "8a", 0.125, 0.125, 0.125]], "relaxed_in": "PBE", "starting_structure": "a measured one from the Crystallography Open Database", "before_relaxation": {"space_group": "Fd-3m", "origin_choice": 2, "cell": {"a": 5.658}, "sites": [["Ge", "8a", 0.125, 0.125, 0.125]]}}, "measured": ["Measured at 298 K: a = 5.658 Å (Hom et al., Journal of Applied Crystallography, 1975; COD 9011999). The relaxed volume is 5.6% larger."], "notes_on_the_results": {"notes": ["Relaxed Ge: space group Fd-3m, 2 atoms in the primitive cell, 23.90 Å³ per atom, 5.05 g/cm³", "Neighbours: Ge has 4 Ge at 2.49 Å [tetrahedron].", "Formation energy: 0.000 eV per atom, from Ge (space group Fd-3m).", "Magnetism: no moments survive from a start with parallel spins.", "Band gap (PBE): none, or under 0.05 eV, as the valence and conduction bands touch or nearly do. The density of states at the Fermi level, averaged over about 0.1 eV, is under 0.02 per eV per atom."]}, "run_times": {"this_calculation": ["PBE single point (2 atoms, 6×6×6 k-mesh, spin-polarised): 1 s on 4 vCPUs (Intel Xeon).", "PBE relaxation, 2 runs (2 atoms): 3 s (16×16×16 k-mesh, 2 steps) and 4 s (2,000 k-points, 5 steps) on 4 vCPUs (AMD EPYC).", "PBE single point with band energies, 3 runs (2 atoms, 1,024 k-points): from 3 s (bands at 9 k-points) to 5 s (bands at 145 k-points) on 4 vCPUs (Intel Xeon), summing to 12 s.", "Together these used 80 vCPU-seconds."]}}